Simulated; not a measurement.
{"formula": "NbTcS4", "space_group": "Pm", "property": "refractive index and optical absorption", "method": {"name": "r²SCAN+rVV10 by independent particles, moved to HSE06's gap, without excitons, local fields, phonons or spin–orbit coupling", "program": "dft", "known_error": "In our tests on 54 crystals with direct gaps over 1.2 eV, it missed the refractive index measured below the gap by 3% on average, while Abbe numbers were about a quarter too high, and absorption near the edge was often only half the measured."}, "notes": ["Local fields would lower the index and the absorption most for light polarised perpendicular to its layers. In our tests on four layered semiconductors, that index less the one within the layers was 0.2 to 0.6 too high, so a large birefringence may be half the real one, and a small one many times too small or of the wrong sign.", "Coordinates of k are in the reciprocal axes of the conventional cell."], "caution": "The crystal's structure or ground state is in some doubt; see the notes after the results.", "structure": {"cell": {"a": 5.549, "b": 3.209, "c": 6.458, "beta": 107.12}, "sites": [["Nb", "1a", 0, 0, 0], ["Tc", "1b", 0.502, 0.5, 0.0002], ["S", "1a", 0.255, 0, 0.7515], ["S", "1a", 0.4249, 0, 0.2482], ["S", "1b", 0.7364, 0.5, 0.744], ["S", "1b", 0.9122, 0.5, 0.257]], "relaxed_in": "r²SCAN+rVV10", "starting_structure": "a guess, made by putting other elements into another crystal's structure, and relaxing or resizing it with learned potentials"}, "values": {"refractive_index_at_long_wavelengths": 3.45, "electronic_permittivity": 12.0, "refractive_index_at_589_nm": 4.79, "refractive_index_at_589_nm_by_polarisation": {"perpendicular to the ab plane": 3.23, "along a": 5.17, "along b": 5.97}, "birefringence_at_long_wavelengths": 0.807, "birefringence_at_589_nm": 2.746, "abbe_number": null, "onset_of_direct_absorption_at_1_per_μm_eV": 1.91, "onset_above_band_gap_eV": 0.97, "onset_of_direct_absorption_at_10_per_μm_eV": 2.03, "direct_absorption_at_589_nm_per_μm": 24, "efficiency_of_an_ideal_solar_cell_0.5_μm_thick_by_direct_absorption_percent": 10.0}, "ground_state": {"method": "r²SCAN+rVV10", "program": "dft", "energy_above_hull_meV_per_atom": 0, "magnetic_order": "none"}, "notes_on_the_results": {"notes": ["Every transition is moved up by 0.55 eV, which makes the least direct gap 1.81 eV, as in HSE06. The band gap in HSE06 is 0.94 eV, and without phonons nothing is absorbed between the two.", "The transition across r²SCAN+rVV10's least direct gap, at the zone-boundary point k = (0, 0, 0.5), is weak: its Kane energy 2|p|²/m is 0.03 eV, as a mean over polarisations. The first transition at that point whose mean Kane energy is 1 eV or more lies 0.77 eV higher.", "Some polarisation reaches 1 per μm at 1.89 eV, and at 2.06 eV all of them do, a spread of 0.17 eV. The first polarisation lies nearly perpendicular to the bc plane and the last perpendicular to the ab plane, 80° apart.", "Up to 9 eV, the mean ε₂, smoothed by 0.1 eV, has peaks of 11 at 2.2 eV, 13 at 3.1 eV, 16 at 3.9 eV and 12 at 6.3 eV.", "Light of 589 nm lies above the direct gap, so the index there is the real part of a complex one, which we haven't tested and which can change fast with the wavelength. The mean index doesn't rise from 656 nm to 486, where it is 4.32 and 3.77, so it has no Abbe number.", "The mean indices, the absorption, its onsets and the efficiency are from n and k averaged over the three principal polarisations, whose permittivities are the eigenvalues of the complex tensor. The electronic permittivity is the mean of those eigenvalues in the static limit, and so needn't be the mean index squared. At 589 nm the three polarisations have indices of 3.23, 5.17 and 5.97, and coefficients 4πk/λ of 1.4, 38 and 33 per μm. The onsets that are given for single polarisations are for linear ones, which needn't be these. Where the polarisations differ much, a real film or powder can be far from their mean, depending on its grains' size and orientation.", "Sunlight (AM1.5G) offers 51.4 mA/cm² above the band gap of 0.94 eV, of which a film 500 nm thick on a mirror, with no reflection at its front, absorbs 17.3 by direct transitions. With only the radiative loss of a perfect absorber with that gap, a film's efficiency would be 10.0%. With so indirect a gap a real film also absorbs with a phonon's help, as silicon does, and could be far more efficient.", "The onsets share the error of HSE06's gap. In our tests on 27 semiconductors to which it gave under 1 eV, HSE06 missed the measured gap by 0.2 eV on average.", "The remaining notes are on the crystal's structure and ground state.", "In r²SCAN+rVV10, a gap as narrow as this crystal's is often half the real one, or less."]}, "run_times": {"this_property": ["HSE06 single point with band energies (6 atoms, 150 k-points, bands at 8 k-points): 16 s on 16 vCPUs (AMD EPYC).", "HSE06 single point (6 atoms, 150 k-points): 14 s on 16 vCPUs (AMD EPYC).", "r²SCAN+rVV10 single point with independent-particle optics (6 atoms, 280 k-points, 140-point k-mesh for the optics, 59 bands, k·p interpolation between the k-points): 20 s on 4 vCPUs (AMD EPYC).", "r²SCAN+rVV10 single point with independent-particle optics (6 atoms, 280 k-points, 1 k-point for the optics, 19 empty bands): 20 s on 4 vCPUs (AMD EPYC).", "Together these used 11 vCPU-minutes."]}}